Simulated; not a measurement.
{"formula": "NaCr2ThO8", "space_group": "I-4m2", "property": "orbital make-up of the electronic states", "method": {"name": "r²SCAN+U (U = 1 eV on Cr), with Löwdin's projections of the states", "program": "our DFT code", "known_error": "In our tests on eleven compounds of Cr to Ni, VASP's U, which acts on other orbitals than our DFT code's, gave the d states 1 to 9 points more of the valence edge, in one made the lowest empty state another band's, and moved the d states' centre up by up to 0.4 eV and the anion's p down by up to 0.6 in the five where those were compared, while another choice of orbitals often changes a share by 10 to 60% of itself."}, "notes": ["Our DFT code projects the states on free atoms' orbitals, made orthogonal by Löwdin's method, and our own script averages over energy, so counts and shares are approximate.", "A shell's centre is the mean energy of the middle 80% of its filled states, over all its element's atoms, and its marks are the means around their 10% and 90% points. Its count includes its share of the bonds, so a formally empty shell has one too.", "What a shell has below the lowest energy that is counted, as in the 2s bands of N, O and F, is left out, so its count can be short.", "Energies are from the valence-band top, and states are counted down to −12 eV. A shell may have gaps between its marks, so its centre is a mean and needn't be a level. Weight in a distant band can pull a mark far out, and the centre too.", "The U lowers the filled states of the shell that it acts on and raises the empty ones, so these figures depend on its size.", "The shares of the highest filled and the lowest empty state are means over any states that are degenerate with them. Those within 0.3 eV can differ, since a flatter band nearby can outweigh that state.", "In reality the 5f states of Th are much changed by spin–orbit coupling and by correlation, which are left out, so their figures are only a rough guide.", "The rest of the states lies in shells that aren't named, such as most elements' outer s, or in no orbital, as between the atoms. Most metals' empty p shells aren't projected on, so their neighbours' counts and shares take in part of that weight.", "The d shell of Th is wide enough to take in part of the neighbours' states, so its weight in the filled states can be too high.", "The f shell of Th is empty in the free atom, so its count is mixed in from other states, and its weight in the filled states depends much on the projection.", "These states are calculated without spin–orbit coupling, which would split Th 5f and Th 6d.", "The remaining notes are on the crystal's structure and ground state.", "r²SCAN+U can choose the wrong magnetic order, or give one to a crystal that really has none."], "caution": "The crystal's structure or ground state is in some doubt; see the notes after the results.", "values": {"filled_shells": {"Cr 3d": {"electrons_per_atom": 3.9, "centre_eV": -5.53, "lower_mark_eV": -6.4, "upper_mark_eV": -3.1}, "Th 6d": {"electrons_per_atom": 1.3, "centre_eV": -5.0, "lower_mark_eV": -6.4, "upper_mark_eV": -2.8}, "Th 5f": {"electrons_per_atom": 0.6, "centre_eV": -3.9, "lower_mark_eV": -5.4, "upper_mark_eV": -2.1}, "O 2p": {"electrons_per_atom": 4.7, "centre_eV": -4.17, "lower_mark_eV": -6.1, "upper_mark_eV": -2.5}}, "shares_within_0.3_eV_of_the_valence_band_top_percent": {"Cr 3d": 45, "O 2p": 43, "Th 6d": 5, "Th 5f": 3, "the rest": 4}, "shares_within_0.3_eV_of_the_conduction_band_bottom_percent": {"Cr 3d": 55, "O 2p": 36, "Th 5f": 2, "Th 6d": 2, "the rest": 5}, "shares_of_the_highest_filled_state_percent": {"O 2p": 47, "Cr 3d": 44, "Th 5f": 4, "the rest": 5}, "shares_of_the_lowest_empty_state_percent": {"Cr 3d": 60, "O 2p": 29, "Th 6d": 3, "Th 5f": 1, "the rest": 7}}, "structure": {"cell": {"a": 7.187, "c": 6.429}, "sites": [["Na", "2a", 0, 0, 0], ["Cr", "2b", 0, 0, 0.5], ["Cr", "2c", 0, 0.5, 0.25], ["Th", "2d", 0, 0.5, 0.75], ["O", "8i", 0.1873, 0, 0.3403], ["O", "8i", 0.3229, 0, 0.9113]], "relaxed_in": "r²SCAN+U (U = 1 eV on Cr)", "starting_structure": "a calculated one from the Alexandria database"}, "ground_state": {"method": "r²SCAN+U", "program": "our DFT code", "energy_above_hull_meV_per_atom": 19, "magnetic_order": "antiferromagnetic"}, "repeats": [{"of": "the analysis of the shells", "report": ["Our own script projected VASP's r²SCAN+U states of our DFT code's structure on free atoms' orbitals, made orthogonal by Löwdin's method, so counts and shares are approximate.", "VASP can't search for the lowest filling of the d orbitals, so it was started from the one that our DFT code found, and kept that.", "Filled states per atom, of the shells that this analysis covers, with their centre, and in brackets their mean energies around the 10% and the 90% mark: Cr 3d, 3.9 electrons at −5.48 eV (−6.38 to −3.08); Th 6d, 1.3 electrons at −4.94 eV (−6.32 to −2.72); Th 5f, 0.6 electrons at −3.84 eV (−5.37 to −2.09); O 2p, 4.7 electrons at −4.12 eV (−6.05 to −2.45).", "Energies are from the valence-band top, and states are counted down to −12 eV. A shell may have gaps between its marks, and a little weight in a distant band can pull either one far out. The d shell of Th is wide enough to take in part of its neighbours' states, so its count can be too high. The f shell of Th is empty in the free atom, so what is counted in it is mixed in from other states, and depends much on the projection.", "VASP's U acts on other orbitals than our DFT code's. In our tests on eleven crystals it gave the metal's d states 1 to 9 percentage points more of the valence edge, and in one the lowest empty state was another band's. It put the d states' centre up to 0.4 eV higher in the five where that was compared, and in two of those the anion's p centre 0.3 to 0.6 eV lower."]}, {"of": "the analysis of the band edges", "report": ["Our own script projected VASP's r²SCAN+U states of our DFT code's structure on free atoms' orbitals, made orthogonal by Löwdin's method, so counts and shares are approximate.", "VASP can't search for the lowest filling of the d orbitals, so it was started from the one that our DFT code found, and kept that.", "States within 0.3 eV of the valence-band top: 45% Cr 3d, 43% O 2p, 5% Th 6d, 3% Th 5f and 4% in other orbitals. The highest filled state itself is 46% O 2p, 44% Cr 3d, 4% Th 5f and 5% in other orbitals. The d shell of Th is wide enough to take in part of its neighbours' states, so its share can be too high. The f shell of Th is empty in the free atom, so its share depends much on the projection.", "States within 0.3 eV of the conduction-band bottom: 55% Cr 3d, 36% O 2p, 2% Th 5f, 2% Th 6d and 5% in other orbitals. The lowest empty state itself is 61% Cr 3d, 29% O 2p, 3% Th 6d and 7% in other orbitals.", "The analysis covers only Cr 3d, Th 6d, Th 5f and O 2p, so any other shell, such as the s of Na, Cr and Th, counts among the other orbitals, however large its part.", "In reality the 5f states of Th are much changed by spin–orbit coupling and by correlation, which are left out, so their figures are only a rough guide.", "VASP's U acts on other orbitals than our DFT code's. In our tests on eleven crystals it gave the metal's d states 1 to 9 percentage points more of the valence edge, and in one the lowest empty state was another band's. It put the d states' centre up to 0.4 eV higher in the five where that was compared, and in two of those the anion's p centre 0.3 to 0.6 eV lower."]}], "notes_on_the_results": {"notes": ["The remaining notes are on the crystal's structure and ground state.", "The electrons with a U may settle in several states, and this is the lowest that a search found in this cell.", "In our tests on oxides of tetravalent or pentavalent Cr, so narrow a gap in r²SCAN with a U was typically a quarter of HSE06's. So it may be several times too narrow, though the only one that we could set against measurement was too wide."]}, "run_times": {"this_property": ["Our DFT code, r²SCAN+U single point with density of states (24 atoms, 80 k-points, 576-point k-mesh for the density of states, spin-polarised): 1.8 min on 16 vCPUs (Intel Xeon)."]}}